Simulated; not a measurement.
{"series": "Sc(CH3NC(CH3)NCH2)* → Sc* + CH3NC(CH3)NCH2* on Al₃Sc(111)", "what_changes": "the layer that covers the face", "about": "These values are gathered from the members' own records, and the series may have further members that aren't given here. A pair of members is compared in the methods that have both. The methods disagree on it if two put it in opposite orders, each by more than any stated margin, and it's otherwise too close to tell if one is within that margin. Signs are counted likewise. A percentage is null where the mean size is within the margin. Agreement between methods doesn't show that they're right.", "quantities": [{"quantity": "the top above the reactants, in eV", "methods_and_checks": ["Plane-wave PAW DFT. rev-vdW-DF2 made the structures and vibrations, from starts that learned potentials proposed, and r²SCAN+rVV10, optB88-vdW and RPBE are single points on those structures. optB88-vdW is close kin to rev-vdW-DF2, so their agreement shows little. RPBE has no dispersion, so it binds large fragments too weakly, to the slab and to each other. A star marks what is adsorbed. Energies are electronic, with no zero-point energy unless they say so. PET-MAD ran with D3 dispersion. A covered cell keeps its whole layer, and no barrier to getting through that is counted. Against 15 barriers of small molecules on Ru, Rh, Ir and NiAl, derived from measurements (three are those of functionals that match molecular beams, one of them RPBE), the mean absolute error was 0.41 eV (46% of the mean size) in rev-vdW-DF2, 0.50 (55%) in r²SCAN+rVV10, 0.35 (39%) in optB88-vdW and 0.16 (18%) in RPBE. On average rev-vdW-DF2 put the 7 from the gas 0.56 eV (77%) too low, the 5 splittings on the surface 0.29 eV (31%) too low and the 3 recombinations 0.28 eV (22%) too high. In rev-vdW-DF2, 29 differences between them of over 0.2 eV (0.87 on average) were 58% off, and 86% had the right sign. So rev-vdW-DF2 missed our pass mark (0.2 eV and 25%, with differences under 50% off and 85% right in sign). RPBE met it. Trends between faces are barely tested. No measured case had a halogen, a precursor or a large ligand, or was on Mo or a silicide. That check is of clean faces. Among spectators only two values were checked, water's binding among O on Ru and CO's barrier to burning among O on Rh (with 0.44 of a layer, against the measured 0.5), and the mean absolute error was 0.18 eV (20% of the mean size) in rev-vdW-DF2, 0.33 (37%) in r²SCAN+rVV10, 0.18 (21%) in optB88-vdW and 0.27 (30%) in RPBE. These are too few for a pass."], "members": [{"member": "none", "note": "In DFT a rough band between a minimum of the reactants and one of the products showed no saddle above both, so the top is the highest minimum on it.", "rev-vdW-DF2": 1.09, "r²SCAN+rVV10": 1.22, "optB88-vdW": 1.09, "RPBE": 1.3}, {"member": "N*, 14 in the cell, or 12.1 a nm²", "note": "On the lowest proposed path DFT couldn't converge this step's saddle, so the barrier is only an estimate, which may be too high or too low. Its own record lists doubts. ", "r²SCAN+rVV10": 1.79, "optB88-vdW": 1.76, "RPBE": 1.81}]}]}